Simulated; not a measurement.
{"formula": "Ti2AgAu", "space_group": "Pmma", "property": "Mössbauer parameters", "of": {"nucleus": "197Au"}, "method": {"name": "r²SCAN", "program": "dft", "known_error": "Those of linear gold(I) were 11 to 38% too small, and those of square-planar gold(III) up to 1.9 mm/s off, most of all where the measured one is near zero."}, "notes": ["Spin–orbit coupling is left out, which can move the gradients at and beside Au. In our tests it moved some heavy elements' by next to nothing, and Bi's in Bi₂Se₃ by over half.", "The line was fitted to shifts from −1.47 to +2.45 mm/s, so one outside that range may be further off."], "values": {"sites": {"Au": {"isomer_shift_mm_per_s": null, "quadrupole_splitting_mm_per_s": -2.0, "Vzz_1e21_V_per_m2": -18.6, "asymmetry": 0.29, "Vzz_axis": "along c"}}}, "structure": {"cell": {"a": 4.639, "b": 4.64, "c": 6.244}, "sites": [["Ti", "2e", 0.25, 0, 0.1283], ["Ti", "2f", 0.25, 0.5, 0.8655], ["Ag", "2e", 0.25, 0, 0.6272], ["Au", "2f", 0.25, 0.5, 0.3593]], "relaxed_in": "r²SCAN", "starting_structure": "a calculated one from the Open Quantum Materials Database"}, "ground_state": {"method": "r²SCAN", "program": "dft", "energy_above_hull_meV_per_atom": 48, "magnetic_order": "none"}, "notes_on_the_results": {"notes": ["The parameters are for atoms at rest. Velocities are for the γ ray of 77.3 keV. The splitting has the sign of eQVzz, for the ground level's tabulated quadrupole moment Q of +547 mb (Stone, IAEA, INDC(NDS)-0833, 2021).", "At Au the isomer shift comes out as +4.74 mm/s.", "By Löwdin's projections in the DFT code, Au's d orbitals hold 9.59 electrons, and dxy + dx²−y² − (dxz + dyz)/2 − dz² is +0.02, with z along the axis of Vzz. These counts move charge from anions to cations, so they compare only between sites with like neighbours, and to about 0.03 electron. A positive imbalance makes Vzz more positive, but uneven p orbitals, which aren't counted, often outweigh it.", "The isomer shift is against a source in Pt, from the density at the nucleus by a straight line that is fitted to the measured shifts of 12 sites. It misses those by nearly a fifth of their range, so the shift isn't given as a value."]}, "run_times": {"this_property": ["r²SCAN single point with electric field gradients (8 atoms, 2,970 k-points): 2.4 min on 4 vCPUs (Intel Xeon).", "r²SCAN single point with electric field gradients on a coarser k-mesh as a check (8 atoms, 1,400 k-points): 1.9 min on 4 vCPUs (Intel Xeon).", "r²SCAN single point (8 atoms, 640 k-points): 18 s on 4 vCPUs (AMD EPYC).", "Together these used 18 vCPU-minutes."]}}